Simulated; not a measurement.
{"formula": "CoCl2·2H2O", "space_group": "C2/m", "property": "phonon spectrum", "method": {"name": "harmonic phonons by finite displacements in r²SCAN+U+rVV10", "program": "Our DFT code for the forces and phonopy 4.13 for the interpolation, with our own scripts for the force constants and sums", "known_error": "In our tests of r²SCAN, 11 of 136 crystals with a measured structure had an imaginary mode, and in 7 crystals whose lowest mode was at 20i to 73i cm⁻¹, VASP's lay within 9 cm⁻¹ of it."}, "notes": ["The force constants are from frozen waves at 6 distinct wavevectors, on a superlattice that is at least 7 Å across.", "The LO–TO splitting is from Born charges and ε∞ found by perturbation theory in our DFT code with PBEsol+U, on the crystal as relaxed in PBEsol+U, with a U of 3.32 eV on Co, so the longitudinal modes and the highest frequency are less sure than the rest.", "The optical frequencies at Γ are without the shift of the longitudinal modes.", "The zone's boundary is listed only where a wave doubles the cell.", "The dispersion's lines are in the reciprocal axes of the conventional cell, and run from Γ up to the wave that doubles the primitive cell. A point with * is interpolated, which is least sure for the lowest branches, and can make a real mode imaginary. At ζ = 0 the longitudinal modes have their shift for that direction. On a superlattice under 10 Å across, a low mode with * can be off by half or more, as one was in our test of HfVGe.", "A negative frequency is an imaginary one.", "Wavevectors q are in the reciprocal axes of the conventional cell.", "The remaining notes are on the crystal's structure and ground state.", "In our tests on oxides, the gap in r²SCAN with a U missed measured ones by 0.5 eV on average, and was about as often too wide as too narrow.", "r²SCAN+U+rVV10 can choose the wrong magnetic order, or give one to a crystal that really has none."], "caution": "Some of these results are doubtful; see the notes after them.", "structure": {"cell": {"a": 7.231, "b": 8.457, "c": 3.51, "beta": 97.61}, "sites": [["Co", "2a", 0, 0, 0], ["O", "4g", 0, 0.2395, 0], ["H", "8j", 0.09, 0.3074, 0.1532], ["Cl", "4i", 0.2419, 0, 0.5619]], "relaxed_in": "r²SCAN+U+rVV10 (U = 2.3 eV on Co)", "starting_structure": "a measured one from the Crystallography Open Database"}, "values": {"has_imaginary_modes": true, "most_imaginary_frequency_cm-1": -25, "most_imaginary_at": "Γ", "highest_frequency_cm-1": 3672, "optical_frequencies_at_gamma_cm-1": [-25, 114, 147, 149, 182, 188, 201, 212, 221, 244, 302, 360, 389, 398, 519, 557, 640, 644, 1605, 1640, 3505, 3508, 3553, 3579], "highest_longitudinal_frequency_at_gamma_cm-1": 3672, "frequencies_at_zone_boundary_cm-1": {"q = (1, 0, 1/2)": [32, 79, 98, 111, 147, 160, 160, 164, 202, 203, 222, 229, 262, 359, 374, 426, 440, 522, 526, 629, 656, 1609, 1633, 3503, 3523, 3554, 3579], "q = (1/2, 1/2, 0)": [32, 40, 71, 108, 133, 136, 159, 165, 194, 194, 213, 235, 255, 312, 351, 385, 433, 518, 540, 631, 644, 1618, 1632, 3514, 3519, 3554, 3619], "q = (1, 0, 0)": [40, 92, 102, 111, 140, 145, 161, 169, 184, 185, 202, 235, 245, 281, 351, 389, 443, 484, 562, 594, 647, 1622, 1637, 3511, 3554, 3561, 3587], "q = (1/2, 1/2, 1/2)": [70, 91, 106, 114, 152, 155, 164, 174, 205, 210, 221, 230, 245, 364, 395, 403, 432, 524, 529, 633, 633, 1613, 1626, 3506, 3523, 3554, 3576], "q = (0, 0, 1/2)": [88, 96, 104, 133, 154, 155, 174, 178, 183, 217, 220, 232, 244, 360, 366, 434, 467, 499, 520, 620, 639, 1614, 1625, 3504, 3521, 3553, 3587]}, "dispersion_cm-1": {"(ζ, 0, 0)": {"ζ = 0": [-25, 0, 0, 0, 128, 147, 149, 182, 190, 201, 221, 221, 265, 360, 389, 393, 398, 519, 557, 640, 644, 1605, 1640, 3505, 3508, 3553, 3660], "ζ = 1/2*": [36, 55, 69, 85, 129, 145, 151, 176, 189, 194, 207, 236, 260, 311, 354, 403, 428, 521, 538, 624, 649, 1611, 1636, 3506, 3521, 3553, 3627], "ζ = 1": [40, 92, 102, 111, 140, 145, 161, 169, 184, 185, 202, 235, 245, 281, 351, 389, 443, 484, 562, 594, 647, 1622, 1637, 3511, 3554, 3561, 3587]}, "(0, ζ, 0)": {"ζ = 0": [-25, 0, 0, 0, 114, 147, 149, 188, 201, 212, 217, 221, 244, 302, 360, 389, 412, 522, 557, 640, 644, 1620, 1640, 3508, 3553, 3579, 3580], "ζ = 1/2*": [25, 66, 72, 85, 118, 147, 152, 183, 189, 209, 212, 222, 235, 293, 368, 376, 430, 502, 562, 618, 645, 1624, 1636, 3510, 3552, 3570, 3585], "ζ = 1": [40, 92, 102, 111, 140, 145, 161, 169, 184, 185, 202, 235, 245, 281, 351, 389, 443, 484, 562, 594, 647, 1622, 1637, 3511, 3554, 3561, 3587]}, "(0, 0, ζ)": {"ζ = 0": [-25, 0, 0, 0, 140, 147, 149, 182, 191, 201, 221, 225, 259, 340, 360, 389, 398, 519, 557, 640, 649, 1605, 1640, 3505, 3508, 3553, 3605], "ζ = 1/4*": [52, 58, 69, 103, 149, 152, 173, 177, 190, 207, 214, 229, 253, 359, 366, 400, 421, 519, 539, 630, 644, 1609, 1633, 3504, 3514, 3553, 3596], "ζ = 1/2": [88, 96, 104, 133, 154, 155, 174, 178, 183, 217, 220, 232, 244, 360, 366, 434, 467, 499, 520, 620, 639, 1614, 1625, 3504, 3521, 3553, 3587]}}, "density_of_states": {"bin_width_cm-1": 200, "percent_of_modes": [33, 24, 13, 7, 0, 0, 0, 0, 7, 0, 0, 0, 0, 0, 0, 0, 0, 14, 1], "percent_imaginary": 0.1}, "mean_frequency_cm-1": null, "zero_point_energy_meV_per_atom": null, "vibrational_entropy_J_per_K_mol_atoms": null, "isochoric_heat_capacity_J_per_K_mol_atoms": null}, "ground_state": {"method": "r²SCAN+U+rVV10", "program": "our DFT code", "energy_above_hull_meV_per_atom": 2, "magnetic_order": "antiferromagnetic"}, "notes_on_the_results": {"notes": ["There are imaginary modes at 1 of the 6 wavevectors that were calculated. The lowest calculated mode is 25i cm⁻¹ at Γ. It has 49% of its kinetic energy on Cl and 49% on O. O moves furthest. So the crystal would probably distort at 0 K, unless zero-point motion prevents it. Heat can make such a structure stable, which harmonic phonons can't show.", "The sums over the modes don't count as values, since they need every mode to be real. With every imaginary mode taken as a real one of the same size, the sums over the zone give a mean frequency of 864 cm⁻¹, a zero-point energy of 160.7 meV per atom, and at 298 K an entropy of 19.9 and a heat capacity of 16.2 J/(K·mol of atoms). The lowest gap in the spectrum runs from 563 to 594 cm⁻¹.", "The forces are those of its calculated antiferromagnetic order at 0 K."]}, "run_times": {"this_property": ["Our DFT code, r²SCAN+U+rVV10 single point, 76 runs (spin-polarised): from 11 s (18 atoms, 96 k-points) to 55 s (36 atoms, 48 k-points) on 16 vCPUs (AMD EPYC), summing to 44 min.", "Our DFT code, PBEsol+U single point, 4 runs (18 atoms, spin-polarised): from 7 s (24 k-points, light settings) to 15 s (48 k-points) on 4 vCPUs (AMD EPYC), summing to 47 s.", "Our DFT code, PBEsol+U search for the lowest filling of the orbitals, 2 runs (18 atoms, 12 k-points, spin-polarised, light settings): 5 to 40 s each on 4 vCPUs (AMD EPYC).", "Our DFT code, PBEsol+U relaxation, 3 runs (18 atoms, spin-polarised): from 8 s (48 k-points, 2 steps) to 20 s (48 k-points, 12 steps) on 16 vCPUs (AMD EPYC), summing to 46 s.", "Our DFT code, PBEsol+U single point with band energies, 2 runs (18 atoms, 180 k-points, spin-polarised): 7 s (bands at 41 k-points) and 13 s (bands at 104 k-points) on 16 vCPUs (AMD EPYC).", "Our DFT code, PBEsol+U DFPT permittivity and Born charges with their ground state (18 atoms, 72 k-points, further k-points of its own for the field's response, spin-polarised): 40 s on 16 vCPUs (AMD EPYC).", "phonopy, phonon spectrum and thermal properties from given force constants (9 atoms): 3 s on 4 vCPUs (AMD EPYC).", "phonopy, phonon density of states from given force constants (9 atoms): 2 s on 4 vCPUs (AMD EPYC).", "phonopy, phonon dispersion from given force constants (9 atoms): 2 s on 4 vCPUs (AMD EPYC).", "Together these used 12 vCPU-hours."]}}